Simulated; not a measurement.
{"property": "core-level binding energies and their shifts (XPS)", "surface": "Ru(0001), with a full layer of H in fcc hollows", "species": "CF3 (trifluoromethyl radical), adsorbed whole. Its C is bonded to 1 Ru of the surface.", "structure_from": "r²SCAN+rVV10 in our DFT code relaxed it, after a search with a learned potential. It's the lowest structure found in which the adsorbate stays whole, but the search also met a lower product of a reaction. In that functional it lies at -1.44 eV from the clean slab and the free adsorbate.", "series": ["Core levels after adsorption of CFx on Ru(0001), with a full layer of H in fcc hollows, changing the number of F", "Core levels after adsorption of CF3 on Ru(0001), changing how the surface is ended"], "slab": "The slab was cut from the bulk crystal, with 4 atomic layers. The lowest 2 are held at the bulk's places. Here its cell has 64 Ru, 16 H, C and 3 F in all, on 1.01 nm², which makes 0.99 of the added species per nm².", "definition": "A binding energy is the energy that takes one electron out of that atom's core shell, with the other electrons relaxed and the nuclei held, as in the main line of an X-ray photoelectron spectrum (XPS). It counts from the Fermi level. For a shift from a gas, the clean face's work function is added. A shift is this line less the other, so that a positive one is a higher binding energy. Its initial-state part is the change in the depth of the shell's Kohn–Sham level without a hole, and its final-state part is the rest, which is negative where the hole is better screened. Satellites, multiplets and vibrations are left out.", "method": "Plane-wave PAW DFT in VASP 6.6.1, in r²SCAN, RPBE and PBEsol, all on that one structure, with a cutoff of 450 eV, real-space projectors, Gaussian smearing of 0.15 eV, a shifted 3×3 mesh, and the Coulomb kernel cut off across the vacuum. The PAW files are Ru, H, C and F. Each energy is the difference of two self-consistent total energies, with and without the hole (ΔSCF). The hole is spherical and has no spin, and the rest of the core is frozen. The runs have no spin. The electron goes to the Fermi level. Our own classical correction, for a charge and its mirror image with the calculated dipole, takes out the repulsion of the hole's periodic images. Charges are Bader's, from critic2, and count the hole's own. They're only a rough guide to a shift, since a hole makes its atom's basin swell, and the border between two atoms of one element moves easily. So a species' gain of Bader electrons overstates what the hole draws from the slab, most of all where its atom is bonded to the surface. A bond here is a distance within about 0.4 Å of the sum of two covalent radii.", "scale": "The calculation gives only differences, so each functional is made to match one measured line of each element, which no shift depends on: C 1s at 290.84 eV in CH4 gas (as given by Wang and Chong, 2025); F 1s at 694.31 eV in HF gas (as given by Beach, 1985); Ru 3d5/2 at 280 eV from the Fermi level in ruthenium (as given by the X-Ray Data Booklet).", "known_errors": "Our lab check was on faces of metals, clean and with atoms or small molecules. r²SCAN missed 19 measured shifts of the substrate's own top atoms by 0.07 eV on average, or 20% of their mean size (RPBE by 0.06 eV and PBEsol by 0.06 eV), and by 0.1 at most, and had the right sign in 15 of the 15 of 0.2 eV or more. It missed 34 binding energies by 0.20 eV on average, or 0.05% (RPBE by 0.26 eV and PBEsol by 0.27 eV), and by 0.7 at most. In a change of those from one species or surface to another it missed by 0.29 eV, or 23% of the changes' mean size. That met our own marks. It had no case like this one, with such a species on this sort of substrate, so these values' errors may be larger. On the molecules by which we chose the PAW files, r²SCAN's shifts differed on average from those of all-electron PySCF, whose whole core relaxes, by 0.05 eV for C (1%; 10 molecules; 0.03 eV in the final-state part alone), 0.03 eV for F (3%; 8 molecules; 0.01 eV in the final-state part alone) and 0.34 eV for Ru (5%; 3 molecules; 0.07 eV in the final-state part alone). In tests on Al, Cu or Ru, a line moved by 0.02 eV on average and 0.07 at most with the holes twice as far apart, at the same coverage (6 holes, in PBEsol); by 0.01 eV on average and 0.02 at most with a finer k-mesh (6 holes, in PBEsol); by 0.04 eV on average and 0.14 at most with a cutoff of 600 eV and exact projectors (6 holes, in r²SCAN). At the top of a tall species the holes' distance moved one by 0.11 eV. No thicker slab of a metal was tested. No shift of a surface species from a free molecule was checked against measurements, and such a one also has the error of the face's vacuum level. The lines are for this coverage, and include the field of the species in the other cells. In three PBEsol tests outside metals, a quarter of the coverage moved a line by 0.14 to 0.37 eV, or 14 to 27% of the species' change to the vacuum level. A line also depends on its structure: bonds 0.02 Å shorter moved one molecule's Hf 4f by 0.22 eV.", "substrate": {"about": "Its own lines are of a hole in a supercell of 96 atoms of the bulk crystal, at the slab's calculated lattice. The scales' crystals have lattices of their own, so even a pure metal's line can differ a little from the one that sets its scale.", "binding_energy_eV": {"Ru 3d5/2": {"r²SCAN": 279.99, "RPBE": 280.0, "PBEsol": 279.99}}, "clean_face's_work_function_eV": {"r²SCAN": 5.0, "RPBE": 4.84, "PBEsol": 5.03}, "work_function_with_the_species_in_r²SCAN_eV": 5.54}, "lines": [{"line": "C 1s", "atom": "C1", "which_is": "C in CF3, bonded to 3 F, and to Ru of the surface", "atoms_like_it_with_itself": 1, "bond_lengths_ang": {"F": [1.35, 1.35, 1.35], "surface Ru": [2.14]}, "height_over_the_clean_face's_outermost_heavy_atom_ang": 2.4, "binding_energy_eV": {"r²SCAN": 289.31, "RPBE": 289.19, "PBEsol": 289.34}, "shifts": [{"from": "free CH4's C bonded to 4 H", "eV": {"r²SCAN": 3.47, "RPBE": 3.19, "PBEsol": 3.53}, "initial-state_part_in_r²SCAN_eV": 6.98, "final-state_part_in_r²SCAN_eV": -3.51}], "in_r²SCAN": {"bader_charge_without_and_with_the_hole_e": [1.69, 0.92], "species'_gain_of_bader_electrons_with_the_hole": 0.66, "correction_for_the_hole's_images_already_included_eV": -0.04}}, {"line": "F 1s", "atom": "F2", "which_is": "F in CF3, bonded to C", "atoms_like_it_with_itself": 3, "bond_lengths_ang": {"C": [1.35]}, "height_over_the_clean_face's_outermost_heavy_atom_ang": 3.0, "binding_energy_eV": {"r²SCAN": 685.97, "RPBE": 685.95, "PBEsol": 686.01}, "shifts": [{"from": "free HF's F bonded to H", "eV": {"r²SCAN": -3.34, "RPBE": -3.52, "PBEsol": -3.27}, "initial-state_part_in_r²SCAN_eV": 0.66, "final-state_part_in_r²SCAN_eV": -4.0}], "in_r²SCAN": {"bader_charge_without_and_with_the_hole_e": [-0.68, 0.03], "species'_gain_of_bader_electrons_with_the_hole": 0.43, "correction_for_the_hole's_images_already_included_eV": -0.1}}, {"line": "Ru 3d5/2", "atom": "Ru3", "which_is": "surface Ru bonded to 3 H and 9 Ru, and to C of the species", "atoms_like_it_with_itself": 1, "bond_lengths_ang": {"H": [1.79, 1.79, 1.79], "Ru": "2.74 to 2.86", "species C": [2.14]}, "height_over_the_clean_face's_outermost_heavy_atom_ang": 0.3, "binding_energy_eV": {"r²SCAN": 279.94, "RPBE": 279.94, "PBEsol": 279.89}, "shifts": [{"from": "the substrate's own line", "eV": {"r²SCAN": -0.05, "RPBE": -0.06, "PBEsol": -0.1}, "initial-state_part_in_r²SCAN_eV": -0.15, "final-state_part_in_r²SCAN_eV": 0.1}], "in_r²SCAN": {"bader_charge_without_and_with_the_hole_e": [0.31, -0.03], "correction_for_the_hole's_images_already_included_eV": 0.0}}], "agreement_of_the_functionals": {"shifts_whose_sign_they_agree_on": 2, "shifts_whose_sign_they_disagree_on": 0, "other_shifts_within_0.1_eV_of_zero_in_one_or_more": 1, "their_mean_span": "0.21 eV, or 9% of the shifts' mean size"}, "clean_face's_top_atoms'_binding_energies_in_r²SCAN_eV": ["Ru bonded to 3 H and 9 Ru, 0.0 Å deep: 279.77", "Ru bonded to 12 Ru, 2.1 Å deep: 280.10"], "structure": {"about": "In Å, with z along the outward normal. The atoms with lines are numbered, and the rest of the species and the slab's nearest atoms follow.", "cell_ang": [[10.788, 0.0, 0.0], [-5.394, 9.343, 0.0], [0.0, 0.0, 20.0]], "atoms": ["C1 0.00 0.00 0.00", "F2 1.08 0.62 0.53", "Ru3 0.00 0.00 -2.14", "F 0.00 -1.25 0.53", "F -1.08 0.62 0.53", "H 0.00 1.65 -1.45", "H 1.43 -0.83 -1.44", "H -1.43 -0.83 -1.45", "H 2.71 1.56 -1.42", "H -2.71 1.56 -1.42", "H 0.00 -3.13 -1.42", "Ru 2.72 0.00 -2.46", "Ru 1.37 2.35 -2.45", "Ru -2.72 0.00 -2.46", "Ru -1.36 -2.36 -2.45", "Ru -1.36 2.35 -2.46", "Ru 1.36 -2.36 -2.46", "Ru 1.34 0.77 -4.55", "Ru -1.34 0.77 -4.55", "Ru 0.00 -1.55 -4.55"]}, "run_times": ["the ground state of a slab in VASP, in PBEsol and then RPBE and then r²SCAN (84 atoms): 1,314 s on 16 vCPUs (AMD EPYC).", "a core hole of a slab in VASP, in PBEsol and then RPBE and then r²SCAN, 3 runs (84 atoms): 1,149 to 1,925 s each on 16 vCPUs (AMD EPYC)."]}